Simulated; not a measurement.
{"formula": "Ca2Rh4Sn3Ge", "space_group": "P-4m2", "property": "Mössbauer parameters", "of": {"nucleus": "119Sn"}, "method": {"name": "r²SCAN", "program": "dft", "known_error": "In our tests its isomer shifts missed 27 measured ones by 0.12 mm/s on average, and its splittings were typically a quarter off, and too large for tin(II)."}, "notes": ["The parameters are for atoms at rest. Velocities are for the γ ray of 23.87 keV. The splitting has the sign of eQVzz, for the excited level's tabulated quadrupole moment Q of −132 mb (Stone, IAEA, INDC(NDS)-0833, 2021). A site's number counts its element's sites in the structure's order.", "The isomer shift is against CaSnO₃ or SnO₂, from the density at the nucleus by a straight line that is fitted to the measured shifts of 27 sites. How well it ranks similar crystals hasn't been tested.", "Spin–orbit coupling is left out, which can move the gradients at and beside Sn. In our tests it moved some heavy elements' by next to nothing, and Bi's in Bi₂Se₃ by over half."], "structure": {"cell": {"a": 4.399, "c": 10.611}, "sites": [["Ca", "2g", 0, 0.5, 0.2511], ["Rh", "1a", 0, 0, 0], ["Rh", "1b", 0.5, 0.5, 0], ["Rh", "2g", 0, 0.5, 0.6238], ["Sn", "1c", 0.5, 0.5, 0.5], ["Sn", "2g", 0, 0.5, 0.8687], ["Ge", "1d", 0, 0, 0.5]], "relaxed_in": "r²SCAN", "starting_structure": "a calculated one from the Alexandria database"}, "values": {"sites": {"Sn1": {"isomer_shift_mm_per_s": 1.71, "quadrupole_splitting_mm_per_s": 0.68, "Vzz_1e21_V_per_m2": -8.23, "asymmetry": 0, "Vzz_axis": "along c"}, "Sn2": {"isomer_shift_mm_per_s": 1.68, "quadrupole_splitting_mm_per_s": 0.54, "Vzz_1e21_V_per_m2": -6.51, "asymmetry": 0.06, "Vzz_axis": "along c (towards a neighbouring Rh)"}}, "mean_isomer_shift_mm_per_s": 1.69}, "ground_state": {"method": "r²SCAN", "program": "dft", "energy_above_hull_meV_per_atom": 58, "magnetic_order": "none"}, "notes_on_the_results": {"notes": ["By Löwdin's projections, Sn1's valence shell holds 1.34 s and 2.66 p electrons, of which the p orbital along the axis of Vzz holds 1.01 electrons, and the two across it 0.82 each on average; Sn2's valence shell holds 1.37 s and 2.84 p electrons, of which the p orbital along the axis of Vzz holds 0.97 electrons, and the two across it 0.93 each on average. These counts move charge from anions to cations, so they compare only between sites with like neighbours, and to about 0.03 electron. In our tests an imbalance of under 0.2 electron followed the gradient poorly. In a few test crystals an s electron was worth about +3.6 mm/s of shift, and a p electron −0.4."]}, "run_times": {"this_property": ["r²SCAN single point with electric field gradients, 2 runs (10 atoms): 18 s (968 k-points) and 29 s (1,960 k-points) on 16 vCPUs (AMD EPYC).", "r²SCAN single point (10 atoms, 432 k-points): 52 s on 4 vCPUs (AMD EPYC).", "Together these used 16 vCPU-minutes."]}}